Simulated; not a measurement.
{"step": "SiHOCH(CH3)2* → CH3CH(CH3)O* + SiH*", "face": "C49-TiSi₂(021)", "about": "Part of a network of reactions for the thermal atomic layer deposition of TiSi2 on itself. The slab was cut from the crystal at rev-vdW-DF2's lattice (a = 3.537, b = 13.585, c = 3.572 Å), and is 8.6 Å thick, with its lowest 56% of atoms held and Si outermost. In rev-vdW-DF2 it had the lowest surface energy, by only 0.1%, of 34 endings of 9 low-index faces that aren't polar, each in its smallest cell, at chemical potentials midway between those of the film's equilibria with its two neighbouring solids. In rev-vdW-DF2's tests of this slab with Cl, CO and an adatom, a finer k-mesh than the energies' moved an energy of adsorption by up to 0.010 eV (0.7%), a wider cell (where the site was the same) by 0.01 eV (0.8%), and more held layers by 0.04 eV (3.3%), where the percentages are of those energies' mean size. By rev-vdW-DF2's static energies this ending would take up more Si even at the film's Si-poor limit, so a lone fragment here binds to a face that would probably be partly covered. The solid TiSi2 of a cycle's reactions is the usual form, against which this one's static energy is -0.015 eV an atom in rev-vdW-DF2. The film is taken to be this form of the crystal, though it may grow in another, or be amorphous.", "method": "Plane-wave PAW DFT in our DFT code. rev-vdW-DF2 made the structures and vibrations, from starts that learned potentials proposed, and r²SCAN+rVV10, optB88-vdW and RPBE are single points on those structures. optB88-vdW is close kin to rev-vdW-DF2, so their agreement shows little, and RPBE has no dispersion, so it binds large fragments too weakly. A star marks what is adsorbed. Each fragment is alone in its cell on a clean face, where a film that grows is crowded and rough. Energies are electronic, with no zero-point energy unless they say so. The slab is Ti30Si60, with its lowest 50 atoms held, in a cell of 1.36 nm² by 25 Å, with a dipole correction. Its k-mesh is 2×2 shifted for structures and 3×3 for energies, which are extrapolated from a Gaussian smearing of 0.2 eV. Each energy had a search for lower electronic states. rev-vdW-DF2's also tested for a magnet, and the other methods have spin only where it found one. Wavenumbers are with the slab held still, so by the reduced mass the stretch of a bond to one of its atoms is too low, by up to about half where that atom is much the lighter. Reactants and products are each at their lowest found, and apart, from runs that aren't among those timed here. Atoms count as bonded within 1.22 times the sum of their covalent radii plus 0.1 Å, and hollows of different stacking aren't told apart.", "search": "The learned potential PET-MAD began 18 scans and 40 guesses with the bonds half made, and refined the lowest, which it also tried at 24 other places. Another learned potential climbed from 32 copies of the lowest tops. DFT tried 3 of the lowest paths, and a lower one may exist. Moves between sites and conformers are taken to be faster than the step. One calculator jumped between all these structures, which is the likely cause of any warning on its trajectory's energy.", "known_errors": ["Against 15 barriers of small molecules on Ru, Rh, Ir and NiAl, derived from measurements (three are those of functionals that match molecular beams, one of them RPBE), the mean absolute error was 0.41 eV (46% of the mean size) in rev-vdW-DF2, 0.50 (55%) in r²SCAN+rVV10, 0.35 (39%) in optB88-vdW and 0.16 (18%) in RPBE. On average rev-vdW-DF2 put the 7 from the gas 0.56 eV (77%) too low, the 5 splittings on the surface 0.29 eV (31%) too low and the 3 recombinations 0.28 eV (22%) too high. In rev-vdW-DF2, 29 differences between them of over 0.2 eV (0.87 on average) were 58% off, and 86% had the right sign. So rev-vdW-DF2 missed our pass mark (0.2 eV and 25%, with differences under 50% off and 85% right in sign). RPBE met it. Trends between faces are barely tested. No measured case had a halogen, a precursor or a large ligand, or was on Mo or a silicide.", "A random 162 steps were searched again on PET-MAD alone, about three times as hard and from another seed. In rev-vdW-DF2 its top was over 0.1 eV lower (about 14% of a typical barrier) in 24, and that much higher in 11. Only 10 of the lower ones were converged saddles that lead to the products, and those were at most 0.5 eV lower.", "As a test of the program alone, VASP made r²SCAN+rVV10 single points on the same structures for 1099 steps of smaller fragments without spin. Its barriers differed from our DFT code's by a mean 0.004 eV (0.6% of their mean size), and by at most 0.03."], "outcome": "The top is a saddle that was converged on DFT's forces, with a negative curvature along its mode. DFT relaxations from its two sides gave the structures before and after it. Those could stop at 0.05 eV/Å, so either may be a shelf and no true minimum.", "top_above_the_reactants_eV": {"rev-vdW-DF2": 0.16, "r²SCAN+rVV10": 0.11, "optB88-vdW": 0.25, "RPBE": 0.01, "range": "0.24 eV, 181% of their mean size (0.14 eV without RPBE)"}, "reaction_energy_eV": {"rev-vdW-DF2": -0.85, "r²SCAN+rVV10": -0.98, "optB88-vdW": -0.72, "RPBE": -0.92, "range": "0.26 eV, 30% of their mean size (0.26 eV without RPBE)", "signs": "agree"}, "rates": {"about": "By transition-state theory, at kT/h over the highest in free energy of the top and the two sides, with no tunnelling, diffusion or count of equivalent paths. Where two fragments meet, a constant is per site, and is to be multiplied by both coverages. The adsorbate's atoms vibrate harmonically on a rigid slab, with imaginary modes and those under 50 cm⁻¹ raised to that, which understates the entropy of what is loosely bound.", "°C": [200, 300, 400], "forward": {"rev-vdW-DF2_zero_point_change_to_the_top_eV": -0.04, "rev-vdW-DF2_prefactor_over_the_top_at_300_°C_per_s": "1.4e+13", "log10_rate_constant_per_s": {"rev-vdW-DF2": [11.8, 12.1, 12.3], "r²SCAN+rVV10": [12.3, 12.5, 12.7], "optB88-vdW": [10.9, 11.4, 11.7], "RPBE": [13.0, 13.1, 13.1], "range": [2.1, 1.7, 1.4], "range_without_RPBE": [1.4, 1.1, 1.0]}}, "backward": {"rev-vdW-DF2_zero_point_change_to_the_top_eV": -0.02, "rev-vdW-DF2_prefactor_over_the_top_at_300_°C_per_s": "6.6e+12", "log10_rate_constant_per_s": {"rev-vdW-DF2": [2.2, 4.0, 5.4], "r²SCAN+rVV10": [1.3, 3.3, 4.8], "optB88-vdW": [2.7, 4.5, 5.7], "RPBE": [2.6, 4.4, 5.7], "range": [1.4, 1.2, 0.9], "range_without_RPBE": [1.4, 1.2, 0.9]}}}, "in_rev-vdW-DF2": {"apart": {"SiHOCH(CH3)2*": "O to 1 Ti; Si to 1 Si and 2 Ti", "CH3CH(CH3)O*": "O to 1 Si and 1 Ti", "SiH*": "Si to 4 Si and 2 Ti"}, "along_the_path": {"before": {"eV_against_the_top_on_the_structures_mesh": -0.12, "parting_O11–Si12_Å": 1.82, "bonded": "O to 1 Si; Si to 3 Si and 1 Ti"}, "top": {"eV_against_the_top_on_the_structures_mesh": 0.0, "parting_O11–Si12_Å": 2.23, "bonded": "O to 1 Si; Si to 2 Si and 1 Ti"}, "after": {"eV_against_the_top_on_the_structures_mesh": -0.28, "parting_O11–Si12_Å": 3.36, "bonded": "O to 1 Si; Si to 2 Si and 1 Ti"}}, "at_the_top": {"bonds_to_the_slab_Å": {"O11–Si(s)": [1.74], "Si12–Si(s)": [2.33, 2.56], "Si12–Ti(s)": [2.47]}, "own_bonds_Å": {"C1–C5": 1.52, "C5–C7": 1.51, "C5–O11": 1.47, "O11–Si12": 2.23, "Si12–H13": 1.49}, "bader_charge_e": -0.63, "bader_charges_e": {"C1": 0.03, "C5": 0.43, "C7": 0.02, "O11": -1.35, "Si12": 0.81}, "work_function_eV": {"clean": 4.95, "with_it": 4.34}, "d_band_centre_of_the_bonded_atoms_when_clean_eV": 1.01, "largest_move_of_a_slab_atom_Å": 0.21, "wavenumbers_cm-1": "160i 20 56 74 116 167 222 224 243 281 324 399 410 480 549 637 812 891 905 918 1076 1126 1158 1312 1314 1352 1368 1427 1427 1440 1450 2128 2859 2938 2943 3009 3012 3016 3019", "structure_Å": "C1 0.00 0.00 3.12; H2 0.34 -0.83 2.49; H3 0.77 0.18 3.89; H4 -0.93 -0.30 3.63; C5 -0.23 1.25 2.30; H6 0.71 1.52 1.76; C7 -0.70 2.45 3.10; H8 -1.64 2.21 3.64; H9 0.06 2.72 3.85; H10 -0.88 3.31 2.45; O11 -1.23 0.95 1.27; Si12 -3.43 1.18 0.96; H13 -3.71 1.22 2.43; Si(s) -0.90 0.58 -0.40; Ti(s) -3.33 0.37 -1.37; Si(s) -3.43 3.15 -0.28; Si(s) -5.68 0.35 0.08"}}, "notes_on_the_results": {"doubts": ["SiHOCH(CH3)2* moves an atom of the slab by 1.03 Å, so it doesn't simply lie on the face as that was cut."]}, "run_times": ["a search for a fragment's poses with the learned potential PET-MAD (103 atoms): 1,636 s on 16 vCPUs (Intel Xeon).", "a search for a step's saddles with the learned potential PET-MAD (103 atoms): 982 s on 16 vCPUs (AMD EPYC).", "rev-vdW-DF2 search for a saddle and its ends in our DFT code, with the learned potential PET-MAD choosing the steps (103 atoms): 620 s on 16 vCPUs (AMD EPYC).", "rev-vdW-DF2 relaxation of a slab in our DFT code (90 atoms): 52 s on 16 vCPUs (Intel Xeon).", "rev-vdW-DF2 single point on a slab in our DFT code, with a search for lower electronic states, 3 runs (90 to 103 atoms): 31 to 446 s each on 16 vCPUs (AMD EPYC, Intel Xeon).", "r²SCAN+rVV10 single point on a slab in our DFT code, with a search for lower electronic states, 2 runs (90 to 103 atoms): 119 to 462 s each on 16 vCPUs (AMD EPYC, Intel Xeon).", "optB88-vdW single point on a slab in our DFT code, with a search for lower electronic states, 2 runs (90 to 103 atoms): 33 to 97 s each on 16 vCPUs (AMD EPYC, Intel Xeon).", "RPBE single point on a slab in our DFT code, with a search for lower electronic states, 2 runs (90 to 103 atoms): 36 to 44 s each on 16 vCPUs (AMD EPYC).", "searches for saddles and their ends with a learned potential, and not DFT (103 atoms): 25 s on one shared H100.", "rev-vdW-DF2 force constants of an adsorbate by finite differences in our DFT code, 3 runs (103 atoms): 476 to 1,048 s each on 16 vCPUs (AMD EPYC, Intel Xeon)."]}